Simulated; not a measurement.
{"fragment": "SiH3CH3", "formula": "SiCH6", "covered_by": "Nb*, 26 in the cell, or 16.9 a nm²", "face": "NbSi₂(10-12)", "about": "Part of a network of reactions for the thermal atomic layer deposition of NbSi2 on itself. The slab was cut from the crystal at rev-vdW-DF2's lattice (a = 4.810, c = 6.607 Å), and is 7.6 Å thick, with its lowest 52% of atoms held and Si outermost. In rev-vdW-DF2 it had the lowest surface energy, by only 1 to 3%, of 24 endings of 6 low-index faces that aren't polar, each in its smallest cell, at chemical potentials midway between those of the film's equilibria with its two neighbouring solids. In rev-vdW-DF2's tests of this slab with Cl, CO and an adatom, a finer k-mesh than the energies' moved an energy of adsorption by up to 0.006 eV (0.5%), a wider cell (where the site was the same) by 0.01 eV (1.0%), and more held layers by 0.03 eV (2.5%), where the percentages are of those energies' mean size.", "method": "Plane-wave PAW DFT in our DFT code. rev-vdW-DF2 made the structures and vibrations, from starts that learned potentials proposed, and r²SCAN+rVV10, optB88-vdW and RPBE are single points on those structures. optB88-vdW is close kin to rev-vdW-DF2, so their agreement shows little. RPBE has no dispersion, so it binds large fragments too weakly, to the slab and to each other. A star marks what is adsorbed. Energies are electronic, with no zero-point energy unless they say so. PET-MAD ran with D3 dispersion. The slab is Nb27Si60, with its lowest 45 atoms held, in a cell of 1.53 nm² by 27.5 Å, with a dipole correction. Its k-mesh is 2×2 shifted for structures and 3×3 shifted for energies, which are extrapolated from a Gaussian smearing of 0.2 eV. Each energy had a search for lower electronic states. rev-vdW-DF2's also tested for a magnet, and the other methods have spin only where it found one. In a bond or a structure the slab's atoms are marked (s) and the layer's (l), and z is from the slab's highest atom under the layer alone. Atoms count as bonded within 1.22 times the sum of their covalent radii plus 0.1 Å, and hollows of different stacking aren't told apart. Wavenumbers are with the slab held still, so by the reduced mass the stretch of a bond to one of its atoms is too low, by up to about half where that atom is much the lighter. The layer is held still too, so the stretch of a heavy atom's bond to one of its light atoms can be several times too low. The layer serves as the surface. Its atoms stay near their places in the lowest arrangement found in which all touch the slab, and none of the slab's moves by over about 1.8 Å. Each energy is taken against that layer alone. Whatever the equation names is added to the whole layer. Whether such a layer would form, or last at a process's temperature, isn't tested here.", "the_layer_alone_in_rev-vdW-DF2": {"copies_by_their_bonds": {"Nb to 1 Si": 9, "Nb to 1 Nb and 2 Si": 4, "Nb to 2 Nb and 5 Si": 3, "Nb to 1 Nb and 3 Si": 3, "Nb to 3 Nb and 4 Si": 3, "Nb to 2 Nb and 3 Si": 2, "Nb to 1 Nb and 1 Si": 1, "Nb to 2 Nb and 4 Si": 1}, "contacts_of_bonding_length_between_copies": {"Nb–Nb": 82}, "it_rebuilds_the_face": "It moves atoms of the slab by up to about 1.8 Å."}, "known_errors": ["Against 9 binding energies of H, O and small molecules on Ru, Rh and Ir, derived from measurements, the mean absolute error was 0.33 eV (29% of the mean size) in rev-vdW-DF2, 0.49 (43%) in r²SCAN+rVV10, 0.33 (29%) in optB88-vdW and 0.29 (25%) in RPBE. In rev-vdW-DF2, all of them were too strong. RPBE's error is mostly that of NH₃ and two alkanes, which it binds too weakly or not at all. In rev-vdW-DF2, 7 differences between them of over 0.2 eV (0.61 on average) were 25% off, and 100% had the right sign. So rev-vdW-DF2 missed our pass mark (0.2 eV and 25%, with differences under 50% off and 85% right in sign). Trends between faces are barely tested. No measured case had a halogen, a precursor or a large ligand, or was on Mo or a compound.", "That check is of clean faces. Among spectators only two values were checked, water's binding among O on Ru and CO's barrier to burning among O on Rh (with 0.44 of a layer, against the measured 0.5), and the mean absolute error was 0.18 eV (20% of the mean size) in rev-vdW-DF2, 0.33 (37%) in r²SCAN+rVV10, 0.18 (21%) in optB88-vdW and 0.27 (30%) in RPBE. These are too few for a pass.", "A lower arrangement may exist. A fragment that is no step's reactant has seldom had such a start.", "Of 161 random states and tops on covered faces, a search twice as long from another seed found one lower by over 0.1 eV for 29 (18%), by 1.12 eV at most, and only a higher one for 25. It found one for 1 of the 2 that had none.", "In 14 random cases with no spin in the narrower cells, VASP's r²SCAN+rVV10 gave the saddles' heights over their two ends within 0.008 eV of this program's on average (1.0% of their mean size), and 0.04 eV at worst."], "search": "The learned potential PET-MAD relaxed 40 starts, and then 16 changes to the lowest. The starts brought the free molecule down onto the layer, and as that could bond its centre to the surface, 24 more were docked. Another learned potential relaxed the lowest again, with more starts. DFT relaxed 4 of the proposed structures.", "reaction": "SiH3CH3(g) → SiH3CH3*", "its_energy_eV": {"covered": {"rev-vdW-DF2": -2.1, "r²SCAN+rVV10": -2.41, "optB88-vdW": -2.0, "RPBE": -1.45, "range": "0.96 eV, 48% of their mean size (0.41 eV without RPBE)", "signs": "agree"}, "clean": {"rev-vdW-DF2": -0.85, "r²SCAN+rVV10": -0.91, "optB88-vdW": -0.7, "RPBE": -0.1}}, "rise_from_the_clean_face_eV": {"rev-vdW-DF2": -1.25, "r²SCAN+rVV10": -1.51, "optB88-vdW": -1.3, "RPBE": -1.36, "range": "0.26 eV, 19% of their mean size (0.26 eV without RPBE)", "signs": "agree"}, "in_rev-vdW-DF2": {"bonded": "C to 1 Nb; H to 1 Nb (×3); Si to 4 Nb", "bonded_on_the_clean_face": "Si to 2 Nb and 1 Si; H to 1 Nb (×2)", "bonds_to_the_slab_Å": {"C1–Nb(l)": [2.67], "H2–Nb(l)": [2.2], "Si5–Nb(l)": [2.62, 2.68, 2.77, 3.22], "H6–Nb(l)": [1.92], "H8–Nb(l)": [1.91]}, "own_bonds_Å": {"C1–H2": 1.13, "C1–H3": 1.1, "C1–H4": 1.1, "C1–Si5": 1.96, "Si5–H6": 1.72, "Si5–H7": 1.51, "Si5–H8": 1.69}, "bader_charge_e": -0.89, "bader_charges_e": {"C1": -0.68, "H2": -0.07, "H3": 0.04, "H4": 0.04, "Si5": 1.62, "H6": -0.6, "H7": -0.64, "H8": -0.61}, "work_function_eV": {"the_layer_alone": 4.07, "with_it": 3.98}, "wavenumbers_cm-1": "76 110 130 200 233 306 479 556 579 629 711 754 823 1077 1227 1268 1337 1402 1422 1443 2049 2675 2966 3032", "structure_Å": "C1 0.00 0.00 4.82; H2 0.89 0.48 4.33; H3 -0.62 0.83 5.20; H4 0.47 -0.53 5.67; Si5 -1.15 -1.34 3.97; H6 0.00 -2.62 4.09; H7 -1.96 -1.84 5.13; H8 -2.37 -0.26 3.51; Nb(l) 0.51 0.03 2.21; Nb(l) -0.04 -2.90 2.19; Nb(l) -2.01 -0.34 1.63; Nb(l) -2.67 -3.57 2.22"}, "doubts": ["Some of these results are doubtful; see the notes after them."], "notes_on_the_results": {"doubts": ["In rev-vdW-DF2 3 of 4 starts of SiH3CH3* didn't stay as they were. The lowest of those became SiH2CH3* + H*, 0.99 eV below the given state, which may be short-lived.", "On PET-MAD 30 of 40 starts of SiH3CH3* broke up, so it may split as it lands. Its state is only the lowest that stayed whole.", "The layer itself may not last. In rev-vdW-DF2 a structure of it in which one of the slab's atoms left its site lay 1.15 eV lower, and was set aside."]}, "run_times": ["a search for a fragment's layers with the learned potential PET-MAD (117 atoms): 2,998 s on 16 vCPUs (AMD EPYC).", "anneals by molecular dynamics, and relaxations with a learned potential, and not DFT (113 atoms): 100 s on one shared H100.", "relaxations with a learned potential, and not DFT, 2 runs (113 to 121 atoms): 2 to 32 s each on one shared H100.", "rev-vdW-DF2 relaxation of a slab in our DFT code, 9 runs (113 to 121 atoms): 235 to 688 s each on 16 vCPUs (AMD EPYC, Intel Xeon).", "rev-vdW-DF2 single point on a slab in our DFT code, with a search for lower electronic states, 4 runs (113 to 121 atoms): 140 to 1,297 s each on 16 vCPUs (AMD EPYC, Intel Xeon).", "a search for a fragment's poses with the learned potential PET-MAD (121 atoms): 759 s on 16 vCPUs (AMD EPYC).", "r²SCAN+rVV10 single point on a slab in our DFT code, with a search for lower electronic states, 2 runs (113 to 121 atoms): 300 to 472 s each on 16 vCPUs (AMD EPYC, Intel Xeon).", "optB88-vdW single point on a slab in our DFT code, with a search for lower electronic states, 2 runs (113 to 121 atoms): 89 to 182 s each on 16 vCPUs (AMD EPYC, Intel Xeon).", "RPBE single point on a slab in our DFT code, with a search for lower electronic states, 2 runs (113 to 121 atoms): 103 to 108 s each on 16 vCPUs (Intel Xeon).", "rev-vdW-DF2 force constants of an adsorbate by finite differences in our DFT code, 2 runs (121 atoms): 884 to 886 s each on 16 vCPUs (Intel Xeon)."]}